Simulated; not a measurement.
{"material": "amorphous As₂₁In₁₇Se₅₃Te₉", "nominal_atomic_percent": {"As": 21.0, "In": 17.0, "Se": 53.0, "Te": 9.0}, "how_its_cells_were_made": "A learned potential (a NEP) cooled 6 melts of about 100 atoms (starting temperature 1200 K) at 0.7 K/ps, under 0.3 GPa, and another, PET-MAD, annealed them. VASP, in r²SCAN+rVV10 without spin, then relaxed each glass's atoms and volume at 0 K. The melts were cooled under a load, which was chosen to bring six trial glasses near their measured densities. So fast a quench leaves more disorder than a real glass has, and the composition may really crystallise or unmix.", "cell": "Number 1 of 5. One cell's values scatter about the glass's.", "atoms_in_the_cell": {"As": 21, "In": 17, "Se": 53, "Te": 9}, "structure": {"method": "A learned potential's quench, last relaxed in r²SCAN+rVV10 by our DFT code.", "cubic_cell_side_angstrom": 14.208, "positions_angstrom": {"As": [[2.49, 7.1, 13.62], [3.13, 13.41, 4.14], [2.92, 7.15, 7.59], [0.77, 2.66, 10.72], [8.78, 10.37, 10.59], [0.75, 11.2, 2.98], [12.34, 10.01, 14.12], [10.89, 0.21, 6.81], [0.59, 10.05, 13.68], [1.64, 3.91, 3.3], [10.14, 6.61, 1.46], [6.57, 12.15, 3.08], [5.87, 6.92, 13.91], [2.29, 12.03, 9.02], [2.55, 3.98, 7.39], [9.12, 0.36, 3.21], [12.58, 3.39, 4.5], [0.18, 2.44, 0.16], [10.52, 3.85, 7.6], [9.11, 11.46, 12.8], [4.32, 1.5, 11.41]], "In": [[6.4, 12.93, 10.24], [12.07, 7.58, 6.64], [0.34, 0.93, 7.64], [9.77, 10.35, 7.22], [1.94, 8.75, 10.56], [1.06, 13.61, 12.21], [6.18, 13.97, 14.03], [5.46, 1.82, 3.33], [7.77, 2.99, 9.86], [5.7, 9.44, 8.32], [5.24, 5.88, 5.19], [8.87, 6.68, 9.58], [11.87, 9.32, 3.3], [13.13, 11.48, 6.8], [8.53, 4.62, 13.1], [3.62, 10.28, 1.01], [7.23, 8.14, 2.95]], "Se": [[4.39, 13.25, 12.06], [10.03, 8.12, 11.59], [7.11, 5.32, 11.01], [4.93, 4.35, 7.26], [7.56, 1.45, 1.7], [3.79, 0.27, 2.08], [1.14, 8.93, 1.53], [4.16, 5.44, 13.09], [2.18, 1.5, 13.45], [9.16, 8.79, 1.31], [12.38, 7.02, 2.21], [13.94, 5.81, 6.29], [0.91, 4.58, 1.09], [14.02, 9.77, 4.84], [10.43, 4.13, 5.21], [7.65, 6.13, 4.46], [1.99, 0.11, 9.78], [3.12, 10.93, 3.66], [4.32, 8.28, 5.97], [0.75, 6.92, 11.96], [1.47, 12.15, 0.26], [11.14, 0.61, 1.91], [7.98, 8.33, 7.7], [11.29, 5.93, 8.66], [12.08, 9.63, 8.37], [8.27, 13.6, 12.25], [2.5, 1.8, 6.42], [6.09, 11.4, 0.76], [10.15, 2.47, 10.71], [10.86, 12.32, 5.54], [8.94, 12.21, 8.99], [12.38, 13.66, 8.51], [4.84, 7.84, 1.76], [8.19, 4.33, 7.63], [13.62, 3.11, 8.85], [0.69, 11.17, 10.63], [6.65, 10.2, 4.46], [9.68, 2.34, 13.03], [12.13, 11.44, 1.79], [6.16, 1.53, 5.82], [10.17, 8.61, 5.12], [8.88, 12.31, 2.43], [5.9, 1.27, 9.38], [13.42, 3.49, 12.39], [7.14, 5.29, 0.94], [6.43, 10.25, 10.93], [5.83, 2.24, 13.12], [1.35, 8.88, 8.01], [4.28, 7.59, 9.58], [3.65, 9.12, 12.75], [1.34, 12.52, 6.84], [12.71, 1.11, 5.38], [0.8, 13.68, 3.85]], "Te": [[1.34, 6.32, 4.38], [10.93, 6.2, 13.07], [7.2, 13.45, 6.03], [11.46, 3.1, 2.02], [4.25, 4.4, 2.87], [5.13, 12.2, 7.58], [2.9, 4.17, 10.08], [12.48, 0.03, 12.45], [11.74, 11.62, 12.05]]}}, "density": {"method": "The volume that VASP's r²SCAN+rVV10 gave after the learned potential's quench.", "known_error": "It was about 4% under the measured density in 32 chalcogenide glasses and films.", "g_per_cm3": 5.13}, "thermal_conductivity": {"method": "Calculated by the harmonic theory of Allen and Feldman, in r²SCAN+rVV10 without spin, by our plane-wave PAW DFT code. That relaxed the cell's atoms again at its volume, to 0.003 eV/Å, and found its force constants by perturbation theory, at 300 eV and Γ. They were interpolated to 4×4×4 wavevectors, with the long-ranged forces of the Born charges. A mode's diffusivity sums its couplings to the others by the heat flux, and we gave that sum's delta function a Gaussian's standard deviation of 0.38 meV, which is four spacings of the lower half of the modes. The modes have Bose–Einstein statistics, and the structure is frozen at every temperature. Anharmonicity, the long free paths of sound waves, any electrons' heat and a film's interfaces are left out.", "known_error": "It usually reads low, and it failed its check on changes. For about 35 chalcogenide glasses and films at room temperature, it gave a median of about 0.75 of the measured value, and 0.6 to 1.15 for eight in ten. Most bulk selenides read about 0.7, as did Ge₂Sb₂Te₅, the best-measured film, while one laboratory's films and two Te-rich glasses mostly read high. It followed the changes among bulk Ge–Ga–Se glasses, but among like tellurides it did worse than assuming none. Other temperatures are unchecked, and many such glasses soften or crystallise below 600 K.", "at_300_k_w_per_m_k": 0.162, "along_x_y_and_z_at_300_k_w_per_m_k": [0.161, 0.151, 0.174], "by_temperature_w_per_m_k": {"100 K": 0.146, "150 K": 0.155, "200 K": 0.159, "250 K": 0.161, "300 K": 0.162, "400 K": 0.163, "500 K": 0.164, "600 K": 0.164}}, "dielectric_response": {"method": "Perturbation theory in r²SCAN+rVV10 by our DFT code, on one shifted k-point, with the ions' part from the harmonic modes at Γ. One soft mode can dominate that part in a cell.", "known_error": "These weren't checked against measurements, and defect levels in a quenched cell's gap can inflate them. In 99 chalcogenide cells the electronic constant was a median 6% above that of a method in VASP, and the static one 9%. In this cell, the program warned that the k-points may be too few for this response.", "electronic_dielectric_constant": 9.61, "static_dielectric_constant": 17.3, "mean_born_charges_e": {"As": 1.86, "In": 3.21, "Se": -1.68, "Te": -0.54}}, "notes_on_the_results": {"remarks": ["One melt gave no relaxation. The relaxation stalled."]}, "run_times": ["r²SCAN+rVV10 relaxation, perturbation theory with a field and Allen–Feldman sums in our DFT code (100 atoms): 1,020 s on 16 vCPUs (AMD EPYC)."]}